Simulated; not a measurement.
{"subject": "A step of wet etching: the Si–H bond of Si–H on the dimer of a nine-atom cage cut from Si(100) and capped with H, attacked in water by OH⁻ with N(CH₃)₄⁺, with 3 further water molecules", "context": "The cluster is a free molecule that stands for one site of silicon, with no lattice to hold it. The etchant is met in concentrated TMAH. Clusters and etchants are crossed systematically, so this needn't be a workable etch, and one step's rate isn't a film's etch rate.", "cluster_smiles": "[SiH2]1[SiH]2[SiH2][SiH]3[SiH2][SiH]1[SiH2][Si:1]3([H:2])[SiH2]2", "etchant_smiles": "[OH-:3].C[N+](C)(C)C", "numbered_atoms": "1 is the centre, 2 leaves it, and 3 or an atom like it attacks. Protons on N, O, S and halogens are free to move, so the names are of the starting forms.", "total_charge": 0, "method": {"search": "A learned potential (OrbMol-v2), with a correction for the solvent that we fitted to DFT, searched at random for the complexes, intermediates and saddles, with protons passing directly or by way of the other molecules. It kept only paths on which the named etchant breaks the named bond, though a water may bind the centre too, and which leave the cluster's other bonds whole. So an attack by another of the molecules, on another bond or on a capping group may be faster. Most of that search ran on a quicker network that we taught to copy the potential, which then refined the lowest. All structures are closed shells, so no path by way of radicals, or of the solid's own electrons and holes, was searched.", "structures_and_vibrations": "B3LYP-D4 in PySCF, in a C-PCM continuum of water with SMD's radii (but at least 2 Å for metals), then converged the lowest candidates, followed each saddle downhill to both its ends by relaxations in short steps, and gave the vibrations, by differences of its forces. Its basis is def2-SVP on H to F, and def2-TZVP on heavier atoms without the main groups' f functions, with diffuse functions on N, chalcogens and halogens. Every structure, vibration and energy here is from DFT or beyond. ", "energies": "Final energies are single points by PySCF, in the def2-TZVPD basis with density fitting, in SMD's continuum of water at 25 °C, with SMD18's radii for Br and I and at least 2 Å for each metal. Elements past Kr have def2's scalar-relativistic core potentials, and there is no other relativity, no spin–orbit coupling and no counterpoise correction. The second continuum is C-PCM, with 1.2 times the van der Waals radii (1.32 Å for H, and at least 2.4 Å for metals) and no surface tensions. The values in a vacuum are on the same structures. There most ions with two or more negative charges don't bind their last electrons, which only the basis holds in. CCSD(T) is a composite estimate of its basis limit in a vacuum, with ωB97M-V's solvation energy added: Hartree–Fock in quadruple zeta, MP2's correlation extrapolated from triple and quadruple zeta (both by PySCF), and Psi4's DLPNO-CCSD(T) less its local MP2 in triple zeta, with its normal cut-offs, but for a tight one on pairs and looser ones on triples. The bases are jun-cc-pV(n+d)Z for H, B to F and Al to Cl, cc-pwCVnZ for the d block, and aug-cc-pwCVnZ less its highest diffuse shell for the heavier p block, with core potentials from Cu on. The d block's outer cores and the heavier p block's d shells are correlated, and other cores are frozen. On 14 small reactions of ours, the local approximation was 0.014 eV (0.6% of their mean size) from canonical CCSD(T) on average, and at most 0.04 eV (3%), and bound every complex a little too weakly.", "charges_and_bond_orders": "Charges, Wiberg's bond orders (both in intrinsic atomic orbitals) and frontier levels are ωB97M-V's in SMD. Atoms are numbered by their lines in that point's own structure, and angles are in degrees.", "free_energies": "A free energy adds to each method's energy the zero-point and thermal terms of a rigid rotor and harmonic oscillator, with Grimme's free-rotor entropy for soft modes, at 1 mol/L. Each state is the lowest arrangement that was found for it, with no symmetry number or entropy of conformers, so values are for one bond. Changes of conformer and of hydrogen bonds, the moves of protons away from an intermediate's centre or within the reactants' and products' complexes, and a metal's uptake of water are all taken to be fast.", "barriers_and_rates": "The barrier is the largest rise in free energy along the path, from the separate reactants, their complex, or any intermediate that is reached before that rise's top. B3LYP-D4, with estimated thermal terms, judges which minima off the path are so reached. But where such a minimum seemed deep enough to raise the barrier, and its way in lay within about 30 kJ/mol of that top, ωB97M-V at 25 °C settles it for all methods. Every method's barrier is along the path that is lowest by ωB97M-V, which needn't be its own lowest. Rates are Eyring's, with no tunnelling or recrossing. The continuum is that of pure water at 25 °C at every temperature, which is a rough stand-in for a hot or concentrated bath, and its own entropy is counted in the energy. Bringing molecules together costs a gas's entropy here, so a barrier from the separate reactants probably grows too fast with temperature, by roughly 15 kJ/mol in 100 K, and these rates give no reliable activation energy."}, "known_errors": "These calculations missed their check against measurements, in every method. On 31 measured rates of molecules in water, ωB97M-V's barriers are 13 kJ/mol (17%) off on average, which is over a hundredfold in rate. It orders 49 of 53 clearly different pairs of molecules' rates rightly, but its differences are about as far off as the measured ones are large. Against 19 etch rates of Si, Ge and their compounds, each taken as one site's barrier, it's 27 kJ/mol (30%) off, and orders only 16 of 21 clear pairs rightly, so it doesn't predict selectivities. Its 22 activation energies are 30 kJ/mol (51%) too low on average. No molecule tested an oxidation, fluoride's attack on Si, or any bond of Si or Ge but Si–O, and nothing tested HfO₂, ZrO₂, a low-k film or any III–V compound but AlN. For Si–Si and Si–H bonds, ωB97M-V's barriers are 4 kJ/mol (5%) off on average against five etch rates of silicon, in baths with no oxidant. Water's own path also runs in such a bath, so a barrier above water's doesn't mean that this etchant slows the step. In our own tests, three new searches in place of the one, with an earlier and less thorough way of following them up, moved 102 barriers by 4 kJ/mol (6%) on average, 13 of them by over 10, and by at most 26. Converging and vibrating the structures again in a triple-zeta basis on every atom moved 21 smaller cases' barriers by 1.2 kJ/mol (1.4%) on average, and by at most 4. The forces leave out the grid's response. Adding it, on a finer grid, moved 34 structures' free energies by 0.3 kJ/mol on average (0.4% of a typical barrier), and by at most 3.", "separate_reactants": {"about": "The zero of every level is the cluster alone at 1 mol/L, and the etchant together with its waters at 1 mol/L, each in the continuum. That leaves out the coming together of C₄H₁₂N⁺ and OH⁻ from a dilute bath, whose free energy is +6 kJ/mol by ωB97M-V at 1 mol/L, from three waters round each.", "cluster": {"centre": "Si8", "centre's_charge": 0.04, "centre's_neighbours": [{"atoms": "Si8–H21", "group": "H, which leaves", "length_ang": 1.489, "bond_order": 0.96, "charge": -0.08}, {"atoms": "Si8–Si4", "group": "SiH(Si)(Si)", "length_ang": 2.376, "bond_order": 0.98, "charge": 0.05, "angle_from_the_leaving_atom": 114}, {"atoms": "Si8–Si7", "group": "SiH₂(Si)", "length_ang": 2.353, "bond_order": 0.99, "charge": 0.24, "angle_from_the_leaving_atom": 114}, {"atoms": "Si8–Si9", "group": "SiH₂(Si)", "length_ang": 2.353, "bond_order": 0.99, "charge": 0.24, "angle_from_the_leaving_atom": 114}], "highest_filled_eV": -8.945, "lowest_empty_eV": 0.28}, "etchant_with_its_waters": {"molecules": "C₄H₁₂N⁺ + OH⁻ + 3 H₂O", "highest_filled_eV": -9.823}}, "mechanism": "associative: the centre takes a new group, and the bond breaks afterwards", "lowest_path_found": [{"point": "the reactants' complex", "molecules": "Si₉H₁₄ + C₄H₁₂N⁺ + OH⁻ + 3 H₂O", "free_energy_at_25_C_kJ_per_mol": {"ωB97M-V": 23.0, "PBE0-D3(BJ)": 22.9, "r²SCAN-D4": 26.6, "LC-ωPBE-D3(BJ)": 20.1, "ωB97M-V in C-PCM": 32.5}, "energy_without_thermal_terms_by_ωB97M-V_kJ_per_mol": -31.5, "centre": "Si8", "centre's_charge": 0.03, "centre's_neighbours": [{"atoms": "Si8–H9", "group": "H, which leaves", "length_ang": 1.484, "bond_order": 0.96, "charge": -0.07}, {"atoms": "Si8–Si4", "group": "SiH(Si)(Si)", "length_ang": 2.373, "bond_order": 0.98, "charge": 0.04, "angle_from_the_leaving_atom": 114}, {"atoms": "Si8–Si7", "group": "SiH₂(Si)", "length_ang": 2.354, "bond_order": 0.99, "charge": 0.24, "angle_from_the_leaving_atom": 113}, {"atoms": "Si8–Si10", "group": "SiH₂(Si)", "length_ang": 2.35, "bond_order": 0.99, "charge": 0.24, "angle_from_the_leaving_atom": 115}], "imaginary_modes_counted_as_real_per_cm": ["8i"]}, {"point": "saddle 1", "what": "Between the two ends of its descents, Si8–O11 forms.", "unstable_mode_per_cm": "102i", "that_mode_mostly_changes": ["Si8–O11"], "free_energy_at_25_C_kJ_per_mol": {"ωB97M-V": 44.5, "PBE0-D3(BJ)": 49.3, "r²SCAN-D4": 48.2, "LC-ωPBE-D3(BJ)": 50.4, "ωB97M-V in C-PCM": 36.7}, "energy_without_thermal_terms_by_ωB97M-V_kJ_per_mol": -21.5, "centre": "Si8", "centre's_charge": 0.18, "centre's_neighbours": [{"atoms": "Si8–H9", "group": "H, which leaves", "length_ang": 1.482, "bond_order": 0.93, "charge": -0.1}, {"atoms": "Si8–Si4", "group": "SiH(Si)(Si)", "length_ang": 2.359, "bond_order": 0.97, "charge": 0.07, "angle_from_the_leaving_atom": 121}, {"atoms": "Si8–Si7", "group": "SiH₂(Si)", "length_ang": 2.347, "bond_order": 0.98, "charge": 0.23, "angle_from_the_leaving_atom": 121}, {"atoms": "Si8–Si10", "group": "SiH₂(Si)", "length_ang": 2.408, "bond_order": 0.89, "charge": 0.12, "angle_from_the_leaving_atom": 103}, {"atoms": "Si8–O11", "group": "OH", "length_ang": 2.429, "bond_order": 0.13, "charge": -0.91, "hydrogen_bonds_accepted": 2, "angle_from_the_leaving_atom": 76}]}, {"point": "intermediate 1", "what": "an adduct", "molecules": "Si₉H₁₅O⁻ + C₄H₁₂N⁺ + 3 H₂O", "free_energy_at_25_C_kJ_per_mol": {"ωB97M-V": 16.8, "PBE0-D3(BJ)": 23.1, "r²SCAN-D4": 25.0, "LC-ωPBE-D3(BJ)": 31.3, "ωB97M-V in C-PCM": 9.2}, "energy_without_thermal_terms_by_ωB97M-V_kJ_per_mol": -49.5, "centre": "Si8", "centre's_charge": 0.43, "centre's_neighbours": [{"atoms": "Si8–H9", "group": "H, which leaves", "length_ang": 1.496, "bond_order": 0.88, "charge": -0.15}, {"atoms": "Si8–Si4", "group": "SiH(Si)(Si)", "length_ang": 2.381, "bond_order": 0.93, "charge": 0.0, "angle_from_the_leaving_atom": 128}, {"atoms": "Si8–Si7", "group": "SiH₂(Si)", "length_ang": 2.593, "bond_order": 0.68, "charge": -0.0, "angle_from_the_leaving_atom": 84}, {"atoms": "Si8–Si10", "group": "SiH₂(Si)", "length_ang": 2.354, "bond_order": 0.95, "charge": 0.19, "angle_from_the_leaving_atom": 123}, {"atoms": "Si8–O18", "group": "OH", "length_ang": 1.853, "bond_order": 0.4, "charge": -0.89, "hydrogen_bonds_accepted": 2, "angle_from_the_leaving_atom": 91}]}, {"point": "saddle 2", "what": "Between the two ends of its descents, Si8–H9 breaks and H51 moves from O19 to H9.", "unstable_mode_per_cm": "1259i", "that_mode_mostly_changes": ["H9–H51", "O19–H51"], "free_energy_at_25_C_kJ_per_mol": {"ωB97M-V": 65.8, "PBE0-D3(BJ)": 59.5, "r²SCAN-D4": 52.8, "LC-ωPBE-D3(BJ)": 70.7, "ωB97M-V in C-PCM": 57.9}, "energy_without_thermal_terms_by_ωB97M-V_kJ_per_mol": 17.4, "centre": "Si8", "centre's_charge": 0.57, "centre's_neighbours": [{"atoms": "Si8–H9", "group": "H₂, which leaves", "length_ang": 2.119, "bond_order": 0.17, "charge": -0.35}, {"atoms": "Si8–Si4", "group": "SiH(Si)(Si)", "length_ang": 2.366, "bond_order": 0.92, "charge": 0.0, "angle_from_the_leaving_atom": 74}, {"atoms": "Si8–Si7", "group": "SiH₂(Si)", "length_ang": 2.401, "bond_order": 0.84, "charge": 0.12, "angle_from_the_leaving_atom": 172}, {"atoms": "Si8–Si10", "group": "SiH₂(Si)", "length_ang": 2.353, "bond_order": 0.93, "charge": 0.2, "angle_from_the_leaving_atom": 77}, {"atoms": "Si8–O18", "group": "OH", "length_ang": 1.668, "bond_order": 0.75, "charge": -0.91, "hydrogen_bonds_accepted": 0, "angle_from_the_leaving_atom": 87}], "other_changing_bonds": [{"atoms": "H9–H51", "length_ang": 1.048, "bond_order": 0.43}, {"atoms": "O19–H51", "length_ang": 1.201, "bond_order": 0.44}], "other_imaginary_modes_counted_as_real_per_cm": ["60i"]}, {"point": "the products' complex", "molecules": "Si₉H₁₃O⁻ + C₄H₁₂N⁺ + H₂ + 3 H₂O", "free_energy_at_25_C_kJ_per_mol": {"ωB97M-V": -62.8, "PBE0-D3(BJ)": -56.0, "r²SCAN-D4": -63.7, "LC-ωPBE-D3(BJ)": -59.1, "ωB97M-V in C-PCM": -64.3}, "energy_without_thermal_terms_by_ωB97M-V_kJ_per_mol": -101.1, "centre": "Si8", "centre's_charge": 0.61, "centre's_neighbours": [{"atoms": "Si8–H9", "group": "H₂, which leaves", "length_ang": 4.34, "bond_order": 0, "charge": 0.01}, {"atoms": "Si8–Si4", "group": "SiH(Si)(Si)", "length_ang": 2.4, "bond_order": 0.9, "charge": -0.03}, {"atoms": "Si8–Si7", "group": "SiH₂(Si)", "length_ang": 2.372, "bond_order": 0.92, "charge": 0.16}, {"atoms": "Si8–Si10", "group": "SiH₂(Si)", "length_ang": 2.374, "bond_order": 0.92, "charge": 0.15}, {"atoms": "Si8–O11", "group": "O", "length_ang": 1.615, "bond_order": 0.91, "charge": -1.01, "hydrogen_bonds_accepted": 3}], "imaginary_modes_counted_as_real_per_cm": ["54i"]}], "barrier": {"at_25_C_kJ_per_mol": {"ωB97M-V": 65.8, "PBE0-D3(BJ)": 59.5, "r²SCAN-D4": 52.8, "LC-ωPBE-D3(BJ)": 70.7, "ωB97M-V in C-PCM": 57.9}, "range_over_the_methods_kJ_per_mol": 17.9, "that_range_as_percent_of_ωB97M-V's_barrier": 27, "by_ωB97M-V_it_runs": "from the separate reactants to saddle 2", "its_parts_by_ωB97M-V_kJ_per_mol": {"energy_in_a_vacuum": -73.6, "the_continuum": 91.0, "zero_point_energy": -7.8, "thermal_enthalpy": 1.6, "minus_T_times_entropy": 54.7}, "the_same_rise_by_the_structures'_B3LYP-D4_kJ_per_mol": 80.7}, "rates": [{"celsius": 25, "barrier_by_ωB97M-V_kJ_per_mol": 65.8, "log10_of_the_rate_per_second_with_1_mol_per_L_of_etchant_with_its_parts_together": {"ωB97M-V": 1.3, "PBE0-D3(BJ)": 2.4, "r²SCAN-D4": 3.5, "LC-ωPBE-D3(BJ)": 0.4, "ωB97M-V in C-PCM": 2.6}}, {"celsius": 80, "barrier_by_ωB97M-V_kJ_per_mol": 76.5, "log10_of_the_rate_per_second_with_1_mol_per_L_of_etchant_with_its_parts_together": {"ωB97M-V": 1.6, "PBE0-D3(BJ)": 2.5, "r²SCAN-D4": 3.5, "LC-ωPBE-D3(BJ)": 0.8, "ωB97M-V in C-PCM": 2.7}}], "another_path": {"mechanism": "associative: the centre takes a new group, and the bond breaks afterwards", "points": ["the reactants' complex", "saddle 1", "intermediate 1", {"point": "saddle 3", "what": "Between the two ends of its descents, Si8–H9 breaks.", "unstable_mode_per_cm": "67i", "that_mode_mostly_changes": ["Si8–H9"], "free_energy_at_25_C_kJ_per_mol": {"ωB97M-V": 61.2, "PBE0-D3(BJ)": 61.1, "r²SCAN-D4": 60.8, "LC-ωPBE-D3(BJ)": 65.8, "ωB97M-V in C-PCM": 60.9}, "energy_without_thermal_terms_by_ωB97M-V_kJ_per_mol": 5.8, "note": "By ωB97M-V, with the thermal terms, it lies under a neighbouring minimum, and so is no barrier from that side.", "centre": "Si8", "centre's_charge": 0.55, "centre's_neighbours": [{"atoms": "Si8–H9", "group": "H, which leaves", "length_ang": 2.428, "bond_order": 0.11, "charge": -0.45}, {"atoms": "Si8–Si4", "group": "SiH(Si)(Si)", "length_ang": 2.356, "bond_order": 0.94, "charge": 0.03, "angle_from_the_leaving_atom": 70}, {"atoms": "Si8–Si7", "group": "SiH₂(Si)", "length_ang": 2.378, "bond_order": 0.89, "charge": 0.15, "angle_from_the_leaving_atom": 170}, {"atoms": "Si8–Si10", "group": "SiH₂(Si)", "length_ang": 2.349, "bond_order": 0.94, "charge": 0.18, "angle_from_the_leaving_atom": 75}, {"atoms": "Si8–O18", "group": "OH", "length_ang": 1.677, "bond_order": 0.73, "charge": -0.86, "hydrogen_bonds_accepted": 1, "angle_from_the_leaving_atom": 85}]}, {"point": "intermediate 2", "what": "an intermediate with the bond broken and a new group on the centre", "molecules": "Si₉H₁₄O + C₄H₁₂N⁺ + H⁻ + 3 H₂O", "free_energy_at_25_C_kJ_per_mol": {"ωB97M-V": 61.8, "PBE0-D3(BJ)": 58.1, "r²SCAN-D4": 57.0, "LC-ωPBE-D3(BJ)": 65.3, "ωB97M-V in C-PCM": 57.1}, "energy_without_thermal_terms_by_ωB97M-V_kJ_per_mol": 2.9, "centre": "Si8", "centre's_charge": 0.56, "centre's_neighbours": [{"atoms": "Si8–H9", "group": "H, which leaves", "length_ang": 5.541, "bond_order": 0, "charge": -0.61}, {"atoms": "Si8–Si4", "group": "SiH(Si)(Si)", "length_ang": 2.386, "bond_order": 0.93, "charge": -0.01, "angle_from_the_leaving_atom": 92}, {"atoms": "Si8–Si7", "group": "SiH₂(Si)", "length_ang": 2.358, "bond_order": 0.95, "charge": 0.19, "angle_from_the_leaving_atom": 117}, {"atoms": "Si8–Si10", "group": "SiH₂(Si)", "length_ang": 2.36, "bond_order": 0.94, "charge": 0.2, "angle_from_the_leaving_atom": 130}, {"atoms": "Si8–O11", "group": "OH", "length_ang": 1.661, "bond_order": 0.77, "charge": -0.89, "hydrogen_bonds_accepted": 1, "angle_from_the_leaving_atom": 24}]}, {"point": "saddle 4", "what": "Between the two ends of its descents, H33 moves from O11 to O19 and H51 moves from O19 to H9.", "unstable_mode_per_cm": "1320i", "that_mode_mostly_changes": ["H9–H51", "O19–H51"], "free_energy_at_25_C_kJ_per_mol": {"ωB97M-V": 67.4, "PBE0-D3(BJ)": 60.2, "r²SCAN-D4": 53.3, "LC-ωPBE-D3(BJ)": 70.3, "ωB97M-V in C-PCM": 64.5}, "energy_without_thermal_terms_by_ωB97M-V_kJ_per_mol": 17.2, "centre": "Si8", "centre's_charge": 0.57, "centre's_neighbours": [{"atoms": "Si8–H9", "group": "H₂, which leaves", "length_ang": 5.084, "bond_order": 0, "charge": -0.46}, {"atoms": "Si8–Si4", "group": "SiH(Si)(Si)", "length_ang": 2.388, "bond_order": 0.93, "charge": -0.01, "angle_from_the_leaving_atom": 103}, {"atoms": "Si8–Si7", "group": "SiH₂(Si)", "length_ang": 2.363, "bond_order": 0.94, "charge": 0.17, "angle_from_the_leaving_atom": 88}, {"atoms": "Si8–Si10", "group": "SiH₂(Si)", "length_ang": 2.359, "bond_order": 0.96, "charge": 0.2, "angle_from_the_leaving_atom": 147}, {"atoms": "Si8–O11", "group": "OH", "length_ang": 1.653, "bond_order": 0.79, "charge": -0.91, "hydrogen_bonds_accepted": 1, "angle_from_the_leaving_atom": 38}], "other_changing_bonds": [{"atoms": "H9–H51", "length_ang": 1.068, "bond_order": 0.47}, {"atoms": "O11–H33", "length_ang": 1.04, "bond_order": 0.63}, {"atoms": "O19–H33", "length_ang": 1.497, "bond_order": 0.22}, {"atoms": "O19–H51", "length_ang": 1.192, "bond_order": 0.44}]}, "the products' complex"], "barrier_at_25_C_kJ_per_mol": {"ωB97M-V": 67.4, "PBE0-D3(BJ)": 61.1, "r²SCAN-D4": 60.8, "LC-ωPBE-D3(BJ)": 70.3, "ωB97M-V in C-PCM": 64.5}}, "net_reaction": {"about": "That bond's reaction with the neutral reagent, between separate molecules in the continuum with no explicit water, each at 1 mol/L but for water, which is pure. Against eight measured equilibria, ωB97M-V's net reactions are 28 kJ/mol (109%) too favourable for the four in which HF replaces a borate's OH, and 6 (47%) off on average for the rest.", "smiles": "O + [SiH2]1[SiH]2[SiH2][SiH]3[SiH2][SiH]1[SiH2][SiH]3[SiH2]2 >> O[Si]12[SiH2][SiH]3[SiH2][SiH]([SiH2][SiH]1[SiH2]3)[SiH2]2 + [H][H]", "free_energy_at_25_C_kJ_per_mol": {"ωB97M-V": -37.0, "PBE0-D3(BJ)": -30.8, "r²SCAN-D4": -42.4, "LC-ωPBE-D3(BJ)": -33.1, "CCSD(T)": -34.0, "ωB97M-V in C-PCM": -44.4}, "energy_without_thermal_terms_by_ωB97M-V_kJ_per_mol": -24.1}, "starts_in_the_search": 8043, "series": ["Si–H on cages cut from silicon, in which what changes is the site", "Si–H on the dimer of a nine-atom cage cut from Si(100) and capped with H with each etchant"], "structures_ang": {"the separate cluster": ["Si 0.179 0.973 -2.211", "Si -1.474 -0.580 -1.582", "Si -2.588 0.202 0.332", "Si -0.836 0.200 1.903", "Si 0.384 2.157 1.434", "Si 1.636 1.467 -0.430", "Si 2.528 -0.532 0.420", "Si 0.584 -1.581 1.232", "Si -0.446 -2.489 -0.679", "H 0.963 0.425 -3.353", "H -0.476 2.228 -2.677", "H -2.379 -0.870 -2.729", "H -3.673 -0.747 0.709", "H -3.185 1.555 0.165", "H -1.294 0.101 3.315", "H 1.299 2.521 2.551", "H -0.507 3.316 1.160", "H 2.668 2.452 -0.860", "H 3.221 -1.360 -0.605", "H 3.495 -0.233 1.513", "H 0.843 -2.577 2.307", "H 0.540 -3.127 -1.593", "H -1.480 -3.500 -0.323"], "the reactants' complex": ["Si 0.450 -4.086 3.019", "Si -1.739 -3.628 2.287", "Si -1.734 -3.562 -0.061", "Si -0.382 -1.674 -0.454", "Si 1.808 -2.497 -0.205", "Si 2.001 -2.552 2.135", "Si 1.269 -0.385 2.664", "Si -0.727 -0.263 1.421", "H -1.106 1.127 1.064", "Si -2.298 -1.394 2.754", "O -3.808 2.098 0.049", "C 1.868 3.383 -2.654", "N 2.304 2.023 -2.199", "C 1.593 0.976 -3.002", "C 3.784 1.879 -2.391", "C 1.973 1.850 -0.748", "O -1.769 2.630 -1.500", "O -4.062 -0.385 -0.701", "O -3.534 2.340 2.635", "H 0.502 -4.032 4.507", "H 0.824 -5.469 2.608", "H -2.692 -4.621 2.860", "H -3.118 -3.394 -0.581", "H -1.152 -4.786 -0.676", "H -0.637 -1.012 -1.760", "H 2.829 -1.574 -0.775", "H 1.979 -3.831 -0.844", "H 3.374 -2.866 2.620", "H 2.269 0.624 2.220", "H 1.026 -0.190 4.119", "H -2.174 -1.036 4.192", "H -3.701 -1.137 2.325", "H -4.579 2.608 -0.236", "H 2.120 3.492 -3.715", "H 0.785 3.467 -2.507", "H 2.396 4.135 -2.055", "H 1.931 -0.010 -2.664", "H 0.515 1.084 -2.840", "H 1.839 1.123 -4.060", "H 4.288 2.650 -1.796", "H 4.011 2.006 -3.456", "H 4.081 0.879 -2.052", "H 0.889 1.950 -0.623", "H 2.305 0.855 -0.434", "H 2.497 2.624 -0.175", "H -1.268 1.803 -1.538", "H -2.564 2.427 -0.899", "H -3.990 0.581 -0.386", "H -4.263 -0.895 0.096", "H -3.632 2.254 1.624", "H -2.581 2.412 2.786"], "saddle 1": ["Si -0.550 1.667 4.721", "Si 1.179 0.156 4.220", "Si 0.284 -2.012 4.281", "Si -1.191 -1.931 2.448", "Si -3.080 -0.797 3.269", "Si -2.341 1.430 3.215", "Si -1.457 1.619 1.044", "Si -0.334 -0.432 0.841", "H 0.149 -0.921 -0.472", "Si 1.704 0.242 1.931", "O -2.353 -1.141 -0.309", "C 1.370 2.008 -2.063", "N 2.235 1.027 -2.795", "C 3.125 0.318 -1.819", "C 1.370 0.024 -3.497", "C 3.076 1.756 -3.798", "O -1.408 -2.272 -3.716", "O -2.146 0.154 -2.537", "O -1.751 -3.479 -1.215", "H -0.038 3.066 4.646", "H -1.026 1.454 6.119", "H 2.315 0.360 5.166", "H 1.372 -3.014 4.083", "H -0.409 -2.352 5.556", "H -1.518 -3.281 1.916", "H -3.474 -1.243 4.635", "H -4.263 -0.969 2.378", "H -3.410 2.424 3.526", "H -2.535 1.876 0.054", "H -0.517 2.776 0.984", "H 2.226 1.587 1.541", "H 2.843 -0.709 1.724", "H -3.206 -1.042 0.138", "H 0.732 2.521 -2.792", "H 2.016 2.725 -1.544", "H 0.754 1.459 -1.343", "H 2.494 -0.230 -1.110", "H 3.765 -0.379 -2.373", "H 3.733 1.064 -1.293", "H 2.018 -0.684 -4.027", "H 0.723 0.556 -4.204", "H 0.765 -0.497 -2.747", "H 2.411 2.270 -4.502", "H 3.701 1.026 -4.326", "H 3.703 2.482 -3.266", "H -2.524 -4.058 -1.149", "H -1.669 -1.370 -3.419", "H -2.280 -0.312 -1.633", "H -3.024 0.473 -2.790", "H -1.513 -2.806 -2.895", "H -2.043 -2.586 -0.804"], "intermediate 1": ["Si 3.576 3.743 0.401", "Si 1.335 4.428 0.576", "Si 0.324 3.010 2.146", "Si 0.282 0.945 1.011", "Si 2.487 0.180 1.279", "Si 3.657 1.497 -0.269", "Si 2.129 1.272 -2.038", "Si -0.295 1.638 -1.193", "H -0.671 0.774 -2.355", "Si 0.098 3.951 -1.375", "O -3.457 1.889 1.641", "C -1.341 -4.218 -1.157", "N -0.131 -3.562 -0.563", "C -0.447 -3.101 0.828", "C 1.001 -4.544 -0.518", "C 0.263 -2.385 -1.404", "O -3.172 -0.803 -0.679", "O -2.065 1.763 -0.661", "O -3.661 -0.795 2.127", "H 4.260 3.976 1.707", "H 4.285 4.590 -0.603", "H 1.270 5.869 0.966", "H 1.075 2.956 3.435", "H -1.051 3.493 2.468", "H -0.710 0.040 1.658", "H 2.921 0.312 2.700", "H 2.632 -1.261 0.919", "H 5.081 1.062 -0.415", "H 2.635 2.090 -3.198", "H 2.329 -0.142 -2.522", "H -1.123 4.819 -1.349", "H 0.860 4.349 -2.593", "H -2.898 1.892 0.816", "H -2.156 -3.487 -1.181", "H -1.613 -5.076 -0.532", "H -1.093 -4.549 -2.173", "H -1.269 -2.379 0.777", "H -0.736 -3.973 1.426", "H 0.448 -2.629 1.249", "H 1.218 -4.870 -1.542", "H 1.875 -4.046 -0.082", "H 0.697 -5.397 0.099", "H 0.481 -2.739 -2.418", "H -0.568 -1.673 -1.417", "H 1.153 -1.925 -0.962", "H -2.770 0.097 -0.703", "H -3.375 -0.936 0.270", "H -2.966 2.430 2.279", "H -2.618 2.213 -1.320", "H -3.611 0.192 2.057", "H -4.576 -0.981 2.385"], "saddle 2": ["Si 5.175 0.035 -1.072", "Si 4.413 -0.985 0.910", "Si 2.768 -2.548 0.322", "Si 1.128 -1.134 -0.582", "Si 1.850 -0.661 -2.773", "Si 3.423 1.017 -2.301", "Si 2.075 2.397 -0.949", "Si 1.288 0.845 0.705", "H 0.801 -0.702 2.069", "Si 3.221 0.694 2.037", "O -1.849 0.773 3.184", "C -2.950 -0.394 -0.049", "N -3.218 0.753 -0.976", "C -4.375 0.414 -1.865", "C -2.003 1.016 -1.815", "C -3.545 1.978 -0.174", "O -1.939 -3.557 1.214", "O -0.075 1.633 1.257", "O -0.980 -1.737 2.967", "H 6.185 1.075 -0.720", "H 5.871 -0.970 -1.928", "H 5.571 -1.554 1.661", "H 3.275 -3.526 -0.683", "H 2.299 -3.329 1.499", "H -0.227 -1.746 -0.548", "H 0.759 -0.100 -3.621", "H 2.416 -1.837 -3.494", "H 3.994 1.675 -3.513", "H 2.841 3.570 -0.428", "H 1.020 2.960 -1.849", "H 4.032 1.950 2.014", "H 2.977 0.368 3.469", "H -1.600 -0.194 3.217", "H -3.843 -0.563 0.563", "H -2.724 -1.281 -0.651", "H -2.095 -0.139 0.585", "H -4.118 -0.480 -2.445", "H -4.561 1.263 -2.534", "H -5.253 0.223 -1.237", "H -2.225 1.841 -2.501", "H -1.761 0.105 -2.374", "H -1.178 1.288 -1.149", "H -3.741 2.805 -0.867", "H -2.689 2.211 0.468", "H -4.433 1.768 0.433", "H -1.575 -2.892 1.860", "H -1.524 -3.323 0.371", "H -1.607 1.125 4.053", "H -0.633 1.237 1.971", "H -0.649 -2.154 3.778", "H -0.011 -1.211 2.491"], "the products' complex": ["Si 0.284 0.811 -4.962", "Si -1.095 1.468 -3.174", "Si -2.131 -0.434 -2.266", "Si -0.262 -1.587 -1.428", "Si 0.661 -2.622 -3.327", "Si 1.829 -0.825 -4.285", "Si 3.013 -0.104 -2.386", "Si 1.317 0.083 -0.738", "H 4.062 3.266 0.341", "Si 0.262 2.115 -1.368", "O 1.802 -0.021 0.799", "C -1.613 0.784 1.813", "N -2.315 -0.132 2.769", "C -1.466 -0.321 3.990", "C -3.632 0.468 3.160", "C -2.547 -1.458 2.109", "O 1.417 -2.243 2.195", "O 4.427 -0.177 1.242", "O 1.675 2.116 2.369", "H 1.013 2.001 -5.487", "H -0.550 0.279 -6.077", "H -2.053 2.517 -3.629", "H -2.904 -1.223 -3.265", "H -3.070 -0.028 -1.183", "H -0.613 -2.565 -0.360", "H 1.624 -3.698 -2.954", "H -0.365 -3.225 -4.224", "H 2.696 -1.216 -5.435", "H 3.761 1.164 -2.619", "H 4.019 -1.154 -2.045", "H -0.600 2.682 -0.292", "H 1.234 3.177 -1.756", "H 3.505 2.904 -0.031", "H -2.233 0.895 0.917", "H -1.469 1.755 2.302", "H -0.644 0.344 1.558", "H -0.513 -0.766 3.682", "H -1.300 0.659 4.452", "H -1.995 -0.988 4.682", "H -3.444 1.434 3.643", "H -4.234 0.604 2.254", "H -4.134 -0.216 3.854", "H -3.163 -1.300 1.217", "H -1.576 -1.880 1.828", "H -3.060 -2.116 2.821", "H 0.603 -2.640 1.853", "H 1.535 -1.408 1.655", "H 4.699 -1.046 0.914", "H 3.445 -0.135 1.060", "H 2.383 2.688 2.040", "H 1.711 1.313 1.772"], "saddle 3": ["Si 2.800 -1.373 -3.872", "Si 3.308 -0.456 -1.761", "Si 3.516 -2.258 -0.278", "Si 1.309 -3.052 -0.273", "Si 1.172 -4.400 -2.208", "Si 0.868 -2.722 -3.826", "Si -0.951 -1.600 -2.835", "Si -0.050 -1.171 -0.676", "H 1.242 -0.830 1.351", "Si 1.348 0.663 -1.124", "O 2.889 0.532 2.607", "C -2.199 4.218 1.956", "N -1.830 2.795 1.664", "C -1.852 2.567 0.182", "C -2.813 1.876 2.324", "C -0.454 2.517 2.192", "O -3.886 -0.284 -0.560", "O -1.383 -0.984 0.323", "O -0.556 -1.117 2.923", "H 2.607 -0.264 -4.851", "H 3.945 -2.192 -4.366", "H 4.520 0.407 -1.870", "H 4.446 -3.283 -0.838", "H 4.050 -1.866 1.053", "H 0.926 -3.784 0.966", "H -0.018 -5.301 -2.208", "H 2.373 -5.250 -2.447", "H 0.603 -3.235 -5.202", "H -1.368 -0.391 -3.602", "H -2.110 -2.544 -2.846", "H 0.854 1.433 -2.309", "H 1.542 1.648 -0.035", "H 3.735 0.089 2.444", "H -3.209 4.401 1.572", "H -2.169 4.369 3.042", "H -1.475 4.874 1.458", "H -2.858 2.794 -0.190", "H -1.609 1.516 -0.007", "H -1.110 3.225 -0.284", "H -2.520 0.843 2.112", "H -3.810 2.082 1.916", "H -2.794 2.065 3.404", "H -0.190 1.482 1.952", "H -0.462 2.669 3.278", "H 0.249 3.208 1.713", "H -2.995 -0.545 -0.230", "H -4.262 -1.102 -0.917", "H 2.221 -0.027 2.096", "H -1.218 -0.974 1.300", "H -0.669 -0.289 3.415", "H 0.295 -0.978 2.371"], "intermediate 2": ["Si -5.319 -1.177 -0.576", "Si -4.602 -0.014 -2.490", "Si -2.764 -1.130 -3.434", "Si -1.176 -0.909 -1.713", "Si -1.767 -2.557 -0.143", "Si -3.558 -1.500 0.950", "Si -2.563 0.571 1.448", "Si -1.686 1.169 -0.658", "H 3.626 2.734 -0.815", "Si -3.546 1.988 -1.859", "O -0.409 2.226 -0.548", "C 2.642 -1.813 -0.127", "N 2.788 -1.086 1.175", "C 1.666 -0.104 1.330", "C 4.098 -0.357 1.194", "C 2.746 -2.072 2.304", "O 3.241 3.239 1.563", "O 0.472 3.289 1.883", "O 1.740 1.802 -1.977", "H -5.875 -2.500 -0.979", "H -6.414 -0.414 0.087", "H -5.741 0.179 -3.432", "H -3.034 -2.553 -3.779", "H -2.331 -0.425 -4.673", "H 0.231 -1.004 -2.187", "H -0.667 -2.818 0.826", "H -2.137 -3.847 -0.786", "H -4.048 -2.231 2.152", "H -3.530 1.575 1.972", "H -1.491 0.380 2.464", "H -4.413 2.885 -1.046", "H -3.127 2.730 -3.082", "H 0.416 2.055 -1.106", "H 1.684 -2.345 -0.123", "H 2.666 -1.079 -0.940", "H 3.473 -2.522 -0.225", "H 1.800 0.434 2.274", "H 1.692 0.594 0.487", "H 0.721 -0.658 1.340", "H 4.905 -1.090 1.081", "H 4.109 0.361 0.367", "H 4.189 0.167 2.153", "H 1.783 -2.595 2.271", "H 2.851 -1.524 3.248", "H 3.572 -2.781 2.178", "H 3.617 2.488 2.047", "H 3.409 3.016 0.583", "H 1.453 3.267 1.787", "H 0.140 2.918 1.038", "H 1.911 0.848 -2.032", "H 2.559 2.188 -1.475"], "saddle 4": ["Si -5.164 -0.776 0.067", "Si -4.845 0.078 -2.101", "Si -3.306 -1.232 -3.300", "Si -1.373 -0.958 -1.987", "Si -1.767 -2.404 -0.168", "Si -3.116 -1.047 1.193", "Si -1.920 0.979 1.180", "Si -1.530 1.266 -1.132", "H 3.301 2.376 -0.001", "Si -3.596 2.061 -1.947", "O -0.301 2.291 -1.549", "C 4.038 -1.103 0.076", "N 3.086 -1.351 1.207", "C 1.754 -0.745 0.883", "C 3.623 -0.725 2.458", "C 2.925 -2.827 1.412", "O 1.773 2.951 1.907", "O -0.063 4.371 0.324", "O 2.124 1.588 -1.761", "H -5.859 -2.092 -0.006", "H -6.046 0.154 0.828", "H -6.155 0.245 -2.790", "H -3.703 -2.659 -3.442", "H -3.139 -0.659 -4.666", "H -0.103 -1.238 -2.713", "H -0.523 -2.812 0.535", "H -2.470 -3.640 -0.609", "H -3.352 -1.602 2.556", "H -2.700 2.101 1.771", "H -0.664 0.832 1.967", "H -4.211 3.080 -1.053", "H -3.445 2.665 -3.302", "H 0.681 1.957 -1.616", "H 3.624 -1.559 -0.832", "H 4.146 -0.021 -0.055", "H 5.003 -1.559 0.328", "H 1.062 -0.965 1.703", "H 1.881 0.335 0.764", "H 1.392 -1.188 -0.052", "H 4.594 -1.179 2.688", "H 3.734 0.352 2.285", "H 2.911 -0.909 3.272", "H 2.520 -3.264 0.491", "H 2.232 -2.989 2.246", "H 3.908 -3.256 1.641", "H 1.298 2.138 2.140", "H 2.384 2.681 1.162", "H 0.567 3.929 0.937", "H -0.170 3.713 -0.396", "H 2.218 0.624 -1.718", "H 2.742 1.991 -0.825"]}, "run_times": ["search by a learned potential (OrbMol-v2) plus a model of solvation (51 atoms): 1,462 s on 32 vCPUs (AMD EPYC).", "convergence of saddles, with the descents to their ends, by B3LYP-D4 in C-PCM water, in PySCF, 4 runs (51 atoms): 2,116 to 9,284 s each on 32 vCPUs (AMD EPYC, Intel Xeon).", "relaxation of the lowest candidates by B3LYP-D4 in C-PCM water, in PySCF, 4 runs (51 atoms): 2,251 to 3,715 s each on 32 vCPUs (AMD EPYC, Intel Xeon).", "vibrations by B3LYP-D4 in C-PCM water, in PySCF, 34 runs (23 to 51 atoms): 396 to 3,591 s each on 32 vCPUs (AMD EPYC, Intel Xeon).", "search by a learned potential (OrbMol-v2) plus a model of solvation, 3 runs (23 to 28 atoms): 33 to 2,044 s each on 16 vCPUs (AMD EPYC).", "relaxation of the lowest candidates by B3LYP-D4 in C-PCM water, in PySCF, 2 runs (23 to 24 atoms): 46 to 134 s each on 16 vCPUs (AMD EPYC).", "relaxation of the lowest candidates by B3LYP-D4 in C-PCM water, in PySCF (28 atoms): 419 s on 8 vCPUs (AMD EPYC).", "vibrations by B3LYP-D4 in C-PCM water, in PySCF (28 atoms): 659 s on 16 vCPUs (AMD EPYC).", "search by a learned potential (OrbMol-v2) plus a model of solvation, 2 runs (2 to 3 atoms): 10 to 13 s each on 4 vCPUs (AMD EPYC).", "relaxation of the lowest candidates by B3LYP-D4 in C-PCM water, in PySCF, 2 runs (2 to 3 atoms): 12 to 17 s each on 4 vCPUs (AMD EPYC).", "vibrations by B3LYP-D4 in C-PCM water, in PySCF, 2 runs (2 to 3 atoms): 4 to 7 s each on 4 vCPUs (AMD EPYC).", "def2-TZVPD single points in PySCF, in four functionals in SMD water, and in ωB97M-V also in C-PCM and a vacuum, 8 runs (51 atoms): 2,003 to 2,747 s each on 16 vCPUs (AMD EPYC, Intel Xeon).", "def2-TZVPD single points in PySCF, in four functionals in SMD water, and in ωB97M-V also in C-PCM and a vacuum, 5 runs (2 to 28 atoms): 5 to 795 s each on 4 vCPUs (AMD EPYC)."]}